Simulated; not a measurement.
{"material": "amorphous Si₃N₄", "defect": "Zn in place of Si", "method": "These results are calculated by density functional theory, in the hybrid HSE06 unless a key names another functional. The film is modelled by 6 periodic cells, with no surface, which were chosen from 32 for a low energy, a wide gap and few dangling bonds. First learned NEP potentials quenched them from the melt at about 20 K/ps and a chosen density, with springs against gas molecules, and the learned PET-MAD-S 1.6 annealed those. r²SCAN then aged each by keeping whichever of over 100 local disturbances lowered it, and r²SCAN+rVV10 relaxed it to zero stress. Plain r²SCAN then relaxed its atoms once more. Each site is a random Si atom of a cell. The film only relaxes about the defect, and isn't melted or annealed with it, so an impurity that was there during growth may be bonded otherwise. Our plane-wave PAW DFT code relaxed each charge at fixed volume and spin, first in r²SCAN (500 eV) from distorted starts and from the neighbouring charges' structures, and then in HSE06 (450 eV) from the best of those, at Γ. Spin–orbit coupling and zero-point motion are left out. Charged cells have Kumagai and Oba's correction, and vertical levels that of Gake et al., both in our own code, with the film's dielectric constants from perturbation theory in r²SCAN, at Γ in one to three of its cells.", "known_error": "In our tests, mostly on vacancies, H and main-group guests in oxides and nitrides, a site's thermodynamic level in HSE06 moved by 0.05 eV in VASP at the same structures (root mean square), by 0.2 in a cell four times as large, and by 0.2 with 60% more starts, which moved a mean of six sites by 0.1. Most hardly moved, and a few by 1 eV or more. Those starts moved HSE06's vertical levels by 0.4 eV, and formation energies in both HSE06 and r²SCAN by 0.2, apart from two sites in Si₃N₄. Where we compared them, HSE06's gaps of such cells lay from about 1.5 eV under measured ones (SiO₂ and AlN) to about 1 over (Nb₂O₅), so whether a level near an edge is in a real film's gap isn't settled.", "check_against_measurements": "We found no measured level of an identified defect in an amorphous nitride. In HSE06, eleven vertical levels in amorphous oxides were 0.9 eV from measured absorption, photoemission and detrapping energies (root mean square), which misses our bar of 0.6, though an absorption also has the attraction that these leave out. The error in a change was 1.2 eV, against 2.1 for predicting none. HSE06's thermodynamic levels in two silicate glasses failed against redox potentials in melts: under 80% of pairs were in order, and changes were worse than predicting none. A melt compensates each charge and these cells don't, and the errors follow the defect's charge, by about 1 eV for each unit.", "warnings": [], "definitions": "A level is the Fermi level at which two relaxed charges are equal in energy, whatever barrier lies between them. A vertical level keeps the atoms of its first charge, and has no attraction between electron and hole. Each method's edges are its own highest filled and lowest empty levels of the same cell with nothing added. They can be tail states, and they and the film's own traps can lie on the miscoordinated atoms that a fast quench leaves. U is the level at which a charge gains an electron less that at which it loses one. It is given only at sites where every carrier is on or beside the defect, and the spin on the Zn changes in both steps with no bond between anions made or broken, so its mean needn't be the difference of the mean levels. A carrier counts as spread if under about half of it lies in a sphere of 15 atoms' volume. So small a cell can't hold a shallow, hydrogen-like state. A state with no unpaired electron is spin-restricted. Each method has its own state of each charge, which is the lowest that it found, except that one with a spread carrier has to be 0.7 eV lower to count, and one with a carrier trapped elsewhere 0.5 eV. Charges that weren't tried can be lower, as the film itself can trap further carriers. A bond is any contact within 0.45 Å of the covalent radii's sum that no third atom bridges at over 80°. Formation energies have the Fermi level at the method's own valence edge, and exchange atoms with hcp Zn and Si. They leave out what the glass itself gained, where undoing the defect shows a gain. If the Zn held all the change, its formal valence would be the charge plus 4. An atom's spin or share is that in its Voronoi cell.", "charges_tried": ["0", "−1", "−2"], "site": "4 of 6", "place_angstrom": [10.62, 7.15, 2.35], "bonds_of_the_Si_that_was_there_in_r2scan": "N at 1.72, N at 1.73, N at 1.76, N at 1.78 Å", "the_host_cells_atoms_by_number_of_bonds_in_r2scan": {"N": {"2": 3, "3": 56, "4": 5}, "Si": {"4": 46, "5": 2}}, "structure_before_relaxing_made_from_the_r2scan_host": {"lattice_angstrom": [[10.895, -0.11, -0.23], [-0.111, 10.593, 0.037], [-0.231, 0.037, 10.568]], "positions_angstrom": {"N1": [8.18, 4.23, 0.93], "N2": [6.52, 0.1, 9.46], "N3": [7.82, 9.2, 4.79], "N4": [3.16, 2.53, 0.58], "N5": [0.16, 4.86, 8.09], "N6": [5.73, 0.32, 6.84], "N7": [5.23, 3.56, 2.25], "N8": [5.9, 0.13, 4.06], "N9": [1.57, 10.33, 7.78], "N10": [7.11, 6.58, 0.59], "N11": [5.29, 4.15, 7.15], "N12": [2.09, 9.65, 10.44], "N13": [7.27, 9.54, 2.02], "N14": [4.32, 7.58, 6.56], "N15": [3.23, 3.65, 5.17], "N16": [2.48, 4.24, 2.72], "N17": [7.47, 2.34, 8.16], "N18": [1.25, 0.19, 2.22], "N19": [9.86, 2.35, 6.88], "N20": [9.54, 6.27, 9.98], "N21": [8.59, 1.46, 0.4], "N22": [4.88, 6.47, 9.06], "N23": [1.02, 7.09, 6.51], "N24": [9.58, 3.28, 4.01], "N25": [4.81, 5.26, 4.49], "N26": [6.9, 1.74, 2.34], "N27": [1.92, 1.7, 6.45], "N28": [6.91, 8.38, 7.76], "N29": [8.71, 10.39, 7.96], "N30": [4.51, 9.2, 8.72], "N31": [4.66, 8.19, 0.63], "N32": [4.71, 6.1, 1.79], "N33": [8.92, 7.16, 2.11], "N34": [7.29, 5.13, 8.63], "N35": [2.18, 9.92, 4.8], "N36": [9.76, 3.53, 9.56], "N37": [10.87, 2.75, 1.55], "N38": [7.17, 5.26, 3.31], "N39": [8.37, 8.78, 10.25], "N40": [5.85, 2.62, 10.38], "N41": [7.79, 4.11, 5.99], "N42": [1.22, 1.8, 4.05], "N43": [1.27, 2.48, 8.97], "N44": [5.33, 8.03, 3.6], "N45": [9.33, 7.93, 6.5], "N46": [3.6, 4.05, 9.38], "N47": [-0.28, 8.82, 8.97], "N48": [2.66, 8.55, 2.48], "N49": [1.31, 4.8, 0.21], "N50": [10.42, 10.21, 5.78], "N51": [2.99, 6.85, 4.39], "N52": [9.47, 0.51, 3.03], "N53": [5.72, 2.46, 4.88], "N54": [2.82, 5.52, 7.28], "N55": [0.02, 5.5, 2.73], "N56": [2.38, 7.81, 8.79], "N57": [3.78, 1.49, 3.0], "N58": [8.13, 1.24, 5.53], "N59": [3.88, 1.31, 8.79], "N60": [9.49, 5.95, 4.81], "N61": [0.95, 4.51, 5.32], "N62": [0.29, 7.95, 4.06], "N63": [0.25, 8.2, 1.18], "N64": [6.75, 6.78, 5.57], "Si65": [7.53, 9.54, 8.91], "Si66": [2.08, 3.61, 10.06], "Si67": [6.29, 0.96, 5.51], "Si68": [5.5, 5.11, 2.94], "Si69": [5.27, 7.87, 7.98], "Si70": [8.03, 5.71, 1.96], "Si71": [4.94, 7.01, 5.02], "Si72": [5.34, 6.65, 0.23], "Si73": [1.35, 0.1, 6.06], "Si74": [7.65, 8.09, 6.18], "Si75": [7.79, 5.53, 4.99], "Si76": [4.2, 5.05, 8.19], "Si77": [5.13, 0.16, 8.33], "Si78": [10.46, 7.28, 5.35], "Si79": [6.63, 3.06, 1.33], "Si80": [-0.21, 3.17, 8.38], "Si81": [4.85, 3.74, 5.55], "Si82": [8.1, 0.59, 1.91], "Si83": [1.75, 2.88, 5.28], "Si84": [2.38, 0.58, 3.5], "Si85": [2.02, 8.28, 4.08], "Si86": [7.11, 1.65, 9.69], "Si87": [3.44, 8.7, 9.91], "Si88": [10.62, 5.05, 9.49], "Si89": [6.99, 3.97, 7.55], "Si90": [8.9, 2.9, 5.45], "Si91": [9.89, 9.35, 7.28], "Si92": [9.53, 2.9, 0.5], "Si93": [7.93, 5.56, 10.0], "Si94": [7.91, 8.21, 1.15], "Si95": [9.12, -0.08, 4.68], "Si96": [0.98, 4.37, 1.87], "Si97": [1.35, 9.15, 8.96], "Si98": [4.19, 7.75, 2.26], "Si99": [2.68, 7.22, 7.19], "Si100": [3.54, 2.98, 2.14], "Si101": [11.0, 1.32, 2.58], "Si102": [2.93, 5.1, 4.26], "Si103": [5.48, 1.63, 3.37], "Si104": [6.51, 9.3, 3.63], "Si105": [1.56, 9.36, 1.39], "Si106": [1.18, 5.39, 6.84], "Si107": [2.27, 1.35, 8.1], "Si108": [10.42, 4.69, 4.07], "Si109": [8.53, 1.32, 7.27], "Si110": [9.9, 7.98, 10.1], "Si111": [4.21, 2.55, 9.93], "Zn112": [10.62, 7.15, 2.35]}}, "gap_in_hse06_ev": 4.14, "gap_in_r2scan_ev": 3.26, "levels": [{"charges": "0/−1", "above_valence_edge_in_hse06_ev": 0.61, "below_conduction_edge_in_hse06_ev": 3.52, "above_valence_edge_in_r2scan_ev": -0.15, "notes_on_hse06": ["Here a carrier lies mainly on the film's atoms beyond the defect's first neighbours at charge 0, in a trap that the film has anyway or that the defect made."]}, {"charges": "−1/−2", "above_valence_edge_in_hse06_ev": 0.6, "below_conduction_edge_in_hse06_ev": 3.54, "above_valence_edge_in_r2scan_ev": 0.32, "notes_on_hse06": ["Here the spin changes on the atoms beside the Zn, and hardly on the Zn itself."]}, {"charges": "0/−2", "above_valence_edge_in_hse06_ev": 0.61, "below_conduction_edge_in_hse06_ev": 3.53, "above_valence_edge_in_r2scan_ev": 0.09, "notes_on_hse06": ["Here a carrier lies mainly on the film's atoms beyond the defect's first neighbours at charge 0, in a trap that the film has anyway or that the defect made."]}], "vertical_levels": [{"from_charge": "−1", "to_charge": "−2", "above_valence_edge_in_hse06_ev": 1.41, "below_conduction_edge_in_hse06_ev": 2.73}], "states_in_hse06": [{"charge": "0", "unpaired_electrons": 0, "carriers": "some trapped elsewhere in the film", "lowest_of_the_charges_tried_at_fermi_levels": "below 0.61 eV", "formation_energy_in_r2scan_ev": 5.08, "bonds_of_the_added_Zn": "N at 1.88, N at 1.91, N at 1.92, N at 2.33 Å", "new_bonds_between_anions": ["N6–N17 at 1.53 Å"], "trapped_pairs": [{"what": "two holes, in a new bond", "mainly_on": [{"atom": "N6", "from_the_added_atom_angstrom": 7.9, "bonds": "N at 1.53, Si at 1.72, Si at 1.77 Å"}, {"atom": "N17", "from_the_added_atom_angstrom": 7.9, "bonds": "N at 1.53, Si at 1.81, Si at 1.92, Si at 2.03 Å"}]}], "other_minima": [{"uncorrected_energy_over_this_in_hse06_ev": 0.11, "unpaired_electrons": 2}, {"uncorrected_energy_over_this_in_hse06_ev": 0.43, "unpaired_electrons": 2}, {"uncorrected_energy_over_this_in_hse06_ev": 0.51, "unpaired_electrons": 2}, {"uncorrected_energy_over_this_in_hse06_ev": 1.4, "unpaired_electrons": 0, "carriers": "some spread over the cell"}], "unpaired_electrons_tried_in_either_method": [0, 2], "starts": {"HSE06": 6, "r²SCAN": 29}, "largest_force_ev_per_angstrom": 0.015, "relaxed_positions_of_atoms_that_moved_over_0.15_angstrom": {"N6": [6.15, 1.03, 7.24], "N8": [5.87, 0.12, 4.27], "N10": [7.02, 6.77, 0.22], "N12": [2.14, 9.77, 10.36], "N17": [7.12, 1.99, 7.94], "N30": [4.47, 9.28, 8.52], "N33": [8.75, 7.06, 2.06], "N34": [7.23, 4.75, 8.87], "N38": [7.34, 5.14, 3.35], "N55": [-0.33, 5.24, 2.76], "N61": [0.87, 4.4, 5.45], "N62": [0.37, 8.03, 4.27], "N63": [0.35, 8.33, 0.95], "Si67": [6.41, 1.11, 5.54], "Si68": [5.68, 5.18, 2.86], "Si70": [8.72, 5.4, 2.3], "Si77": [5.15, 0.24, 8.47], "Si86": [7.06, 1.54, 9.8], "Si94": [7.83, 8.08, 1.12], "Si96": [0.84, 4.29, 1.9], "Si102": [3.04, 5.16, 4.11], "Si108": [10.4, 4.58, 4.21], "Zn112": [10.6, 7.45, 2.35]}}, {"charge": "−1", "unpaired_electrons": 1, "carriers": "on or beside the defect", "formation_energy_in_r2scan_ev": 4.93, "correction_included_in_hse06_ev": 0.19, "bonds_of_the_added_Zn": "N at 1.87, N at 1.92, N at 1.94, N at 2.20 Å", "atoms_with_most_spin": [{"atom": "N33", "spin": 0.63, "from_the_added_atom_angstrom": 1.9, "bonds": "Si at 1.75, Si at 1.76, Zn at 1.94 Å"}, {"atom": "N38", "spin": 0.11, "from_the_added_atom_angstrom": 4.0, "bonds": "Si at 1.74, Si at 1.74, Si at 1.78 Å"}], "other_minima": [{"uncorrected_energy_over_this_in_hse06_ev": -0.39, "unpaired_electrons": 1, "carriers": "some trapped elsewhere in the film"}, {"uncorrected_energy_over_this_in_hse06_ev": -0.33, "unpaired_electrons": 1, "carriers": "some trapped elsewhere in the film"}], "unpaired_electrons_tried_in_either_method": [1], "starts": {"HSE06": 4, "r²SCAN": 11}, "largest_force_ev_per_angstrom": 0.027, "relaxed_positions_of_atoms_that_moved_over_0.15_angstrom": {"N1": [8.22, 3.95, 1.17], "N10": [7.0, 6.96, 0.11], "N20": [9.51, 6.43, 9.82], "N32": [4.87, 6.13, 1.75], "N33": [8.78, 6.98, 1.95], "N38": [7.39, 5.28, 3.33], "N47": [-0.25, 8.97, 8.88], "N55": [-0.33, 5.26, 2.73], "N62": [0.38, 8.03, 4.26], "N63": [0.33, 8.35, 1.0], "Si68": [5.71, 5.15, 2.88], "Si70": [8.72, 5.24, 2.21], "Si93": [7.82, 6.2, 9.59], "Si102": [3.07, 5.16, 4.12], "Si108": [10.4, 4.61, 4.21], "Si110": [9.97, 8.14, 10.04], "Zn112": [10.64, 7.34, 2.37]}}, {"charge": "−2", "unpaired_electrons": 0, "lowest_of_the_charges_tried_at_fermi_levels": "above 0.61 eV", "formation_energy_in_r2scan_ev": 5.25, "correction_included_in_hse06_ev": 0.77, "bonds_of_the_added_Zn": "N at 1.89, N at 1.93, N at 1.93, N at 2.26 Å", "unpaired_electrons_tried_in_either_method": [0], "starts": {"HSE06": 1, "r²SCAN": 7}, "largest_force_ev_per_angstrom": 0.036, "relaxed_positions_of_atoms_that_moved_over_0.15_angstrom": {"N1": [8.22, 4.0, 1.17], "N10": [7.01, 6.99, 0.09], "N12": [2.16, 9.8, 10.38], "N20": [9.53, 6.45, 9.77], "N32": [4.91, 6.13, 1.77], "N33": [8.74, 7.02, 1.97], "N38": [7.37, 5.18, 3.37], "N39": [8.45, 8.91, 10.27], "N47": [-0.25, 9.0, 8.88], "N55": [-0.34, 5.26, 2.74], "N62": [0.38, 8.03, 4.26], "N63": [0.36, 8.37, 0.97], "Si68": [5.72, 5.14, 2.91], "Si70": [8.68, 5.35, 2.22], "Si93": [7.83, 6.19, 9.62], "Si96": [0.85, 4.3, 1.89], "Si102": [3.06, 5.17, 4.14], "Si110": [9.98, 8.15, 10.04], "Zn112": [10.59, 7.41, 2.34]}}]}